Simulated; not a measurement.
{"formula": "LaInO3", "space_group": "Pnma", "property": "pair of antisites", "of": {"defect": "In and La on each other's sites", "charge": 0}, "method": {"name": "r²SCAN supercell, relaxed in a fixed cell", "program": "dft", "known_error": "It wasn't checked against measurement; in seven tests a larger cell changed it by up to 0.34 eV, and may change it by more where the two atoms aren't neighbours or leave their sites."}, "notes": ["Two nearby atoms of unlike elements, from among In and La, were exchanged in a supercell of 80 atoms that repeats every 11.5 Å, and all atoms were relaxed in the fixed cell.", "Only the neutral defect was calculated, though in a crystal with a gap a charged one may cost less.", "The remaining notes are on the crystal's structure and ground state.", "The gap in r²SCAN is typically 20 to 30% too narrow, by our tests."], "caution": "The crystal's structure or ground state is in some doubt; see the notes after the results.", "values": {"energy_to_exchange_two_nearby_atoms_eV": 2.12}, "structure": {"cell": {"a": 5.949, "b": 8.252, "c": 5.734}, "sites": [["La", "4c", 0.0533, 0.25, 0.4845], ["In", "4a", 0, 0, 0], ["O", "4c", 0.4552, 0.25, 0.6129], ["O", "8d", 0.1984, 0.5598, 0.6961]], "relaxed_in": "r²SCAN", "starting_structure": "a measured one from the Crystallography Open Database"}, "ground_state": {"method": "r²SCAN", "program": "dft", "energy_above_hull_meV_per_atom": 0, "magnetic_order": "none"}, "notes_on_the_results": {"notes": ["The cheapest pair is In–La (3.37 Å), whose exchange takes 2.12 eV.", "The mean distance to the atoms that were nearest to each site goes from 2.17 to 2.35 Å with La on In's site and from 2.42 to 2.12 Å with In on La's site. The distances that shorten by 0.4 Å or more, to under 3.6 Å, are 1 In–O from 3.63 to 3.23 Å and 1 O–O from 3.36 to 2.91 Å. One O atom moves by 0.6 Å.", "The crystal's gap in r²SCAN is 3.50 eV, and the swap leaves no level deep in it, and no free electrons or holes.", "A learned potential (PET-OMat) gave DFT its first guesses, and found no other low minimum by pushing the atoms around this pair, leaving aside any in which it goes back. Also relaxed: In–La (3.47 Å), 0.06 eV higher; In–La (3.62 Å), 0.12 eV higher.", "The remaining notes are on the crystal's structure and ground state.", "Only estimates put some other structures of this formula higher, so one may still be lower. They rest partly on a stored DFT result in the DFT code's r²SCAN, and partly on structures that a learned potential relaxed, and DFT didn't."]}, "run_times": {"this_property": ["The learned potential PET-OMat, relaxations of a supercell with an antisite pair (80 atoms, 3 defect positions): 49 s on 16 vCPUs (AMD EPYC).", "r²SCAN relaxation in a fixed cell, 5 runs (80 atoms, 8 k-points): from 2.4 min (5 steps) to 5.2 min (6 steps) on 16 vCPUs, summing to 17 min.", "r²SCAN single point, 11 runs (80 atoms): from 91 s to 4.5 min (both of those: 8 k-points, spin-polarised) on 16 vCPUs (AMD EPYC), summing to 23 min.", "r²SCAN single point, 2 runs (20 atoms): 6 s (32 k-points) and 9 s (64 k-points) on 4 vCPUs (AMD EPYC).", "Together these used 11 vCPU-hours.", "Its runs, timed or not, include those on the perfect crystal."]}}